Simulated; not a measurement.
{"formula": "Sr3ScTi2O9", "space_group": "P-3m1", "property": "plasma frequency and Fermi velocity", "method": {"name": "r²SCAN", "program": "The DFT code and BoltzTraP2 26.3.1", "known_error": "In our tests on 28 metals, its plasma frequencies missed the measured ones by 13% in the median and were mostly too high, most of all in the magnets Fe and FeSn, at 1.7 and 2.6 times the measured."}, "notes": ["BoltzTraP2 interpolated the bands from 2206 irreducible k-points. The sums over the Fermi surface are at 300 K, without spin–orbit coupling. The plasma frequency is Drude's, unscreened. All electrons are taken to have one mean free path λ, which isn't calculated. Correlations that make electrons heavier are left out.", "These are the figures of the magnetic order that is given, and can change much with that order.", "The remaining notes are on the crystal's structure and ground state.", "r²SCAN can give a metal moments that are too large, or that the real one lacks, and can choose the wrong order."], "caution": "The crystal's structure or ground state is in some doubt; see the notes after the results.", "structure": {"cell": {"a": 5.615, "c": 6.89}, "sites": [["Sr", "1a", 0, 0, 0], ["Sr", "2d", "1/3", "2/3", 0.3293], ["Sc", "1b", 0, 0, 0.5], ["Ti", "2d", "1/3", "2/3", 0.8314], ["O", "3e", 0.5, 0, 0], ["O", "6i", 0.1716, 0.8284, 0.6752]], "relaxed_in": "r²SCAN", "starting_structure": "a calculated one from the Alexandria database"}, "values": {"plasma_frequency_eV": 1.69, "rms_fermi_velocity_1e5_m_per_s": 2.26, "resistivity_times_mean_free_path_1e-16_ohm_m2": 41.7, "lowest_plasma_frequency_eV": 1.58, "highest_plasma_frequency_eV": 1.73, "resistivity_times_mean_free_path_along_best_axis_1e-16_ohm_m2": 39.8, "resistivity_times_mean_free_path_along_worst_axis_1e-16_ohm_m2": 45.9, "spin_polarisation_of_current_percent": -98}, "ground_state": {"method": "r²SCAN", "program": "dft", "energy_above_hull_meV_per_atom": 38, "magnetic_order": "ferromagnetic", "kind_of_order_is_decided_in_this_method": false}, "notes_on_the_results": {"notes": ["The plasma frequency is 1.73 eV in the ab plane and 1.58 along c, with a root mean square of 1.69.", "The resistivity times λ is 39.8 × 10⁻¹⁶ Ω m² in the ab plane and 45.9 along c, with a harmonic mean of 41.7.", "The mean plasma frequency is 0.18 eV for the majority spin and 1.68 eV for the minority spin, which add in squares. In these sums the two spins have 0.02 and 0.25 states per eV and atom, with root-mean-square velocities of 0.86 and 2.34 × 10⁵ m/s. With one relaxation time, the current's spin polarisation is 98%, in favour of the minority spin.", "The remaining notes are on the crystal's structure and ground state.", "The magnetic order is undecided, since the lowest states are too close to rank with confidence.", "The ground state's Fermi level lies about 0.3 eV below a gap of about 2.8 eV, with 1 hole between them for every 15 atoms. The crystal's carriers and moments are those of holes in its anions' p bands. A functional without exact exchange spreads such holes too far, and so can a hybrid on the same symmetric structure. A real crystal would probably trap them, on single anions or in bonds between two, and not be a magnetic metal."]}, "run_times": {"this_property": ["r²SCAN single point with band energies, 13 runs (15 atoms, 525 k-points, spin-polarised): from 12 s (bands at 60 k-points) to 45 s (bands at 320 k-points) on 16 vCPUs (AMD EPYC), summing to 6.9 min.", "BoltzTraP2, band interpolation and Boltzmann transport, 5 runs (15 atoms, 16 bands): from 5 s (60 irreducible k-points) to 62 s (2,206 irreducible k-points) on 4 vCPUs (AMD EPYC), summing to 89 s.", "Together these used 1.9 vCPU-hours."]}}